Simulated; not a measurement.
{"title": "Cu dissolved in TaC", "series": ["Cu in conducting carbides, between the sites", "Cu in conducting carbides, on a metal's site", "Cu in conducting carbides, on a non-metal's site", "Guests in TaC, between the sites", "Guests in TaC, on the C site", "Guests in TaC, on the Ta site"], "method": "Plane-wave PAW DFT in our DFT code, in a neutral periodic cell of the ideal crystal, of fixed size, at 0 K, with no zero-point energy or spin–orbit coupling. The learned potentials PET-MAD-S 1.6 and PET-OMat-S 1.0 proposed starting structures, and give none of the values. r²SCAN relaxed them with quicker settings: a 2×2×2 k-mesh, a smearing of 0.2 eV, coarser grids, larger cores for a host's late metals, and plane waves that fade out around 390 eV. r²SCAN's energies are single points at those structures, on a 5×5×5 mesh (interpolated from a coarser one) with that cutoff at 450 eV and a search for lower electronic and magnetic states, and are extrapolated from a smearing of 0.1 eV to none. PBEsol, RPBE and optB86b-vdW gave single points on the coarse mesh, with spin only where r²SCAN has moments and with those structures stretched to each one's own lattice, and take r²SCAN's correction for the mesh. Tantalum has 13 valence electrons.", "definitions": "A solution energy is that of putting one guest atom in the crystal, and is positive where that costs energy. The guest comes from face-centred cubic Cu. A removed host atom goes to a reservoir at either of two limits. Each is where the host meets that pure element (body-centred cubic Ta; diamond) or, if that comes first, where the other element's vacancies cost nothing. Each method has its own limits, which are named as in r²SCAN. These are outer bounds, which ignore antisites, the host's other compounds and any that the guest would form. A relaxation volume is by how much the defect would swell a free crystal, from the cell's pressure. The strain energy is roughly what that swelling would take off the solution energy, and hasn't been taken off. A route's highest saddle includes the making of any vacancy, and so is its activation energy in equilibrium, along its easiest direction. Routes and sites that aren't listed aren't compared, and may be lower.", "known_errors": "These solution energies haven't been checked against measurements. Interstitials' barriers in compounds haven't been checked against measurements. In compounds, activation energies were on average 51% off the measured ones, and 9 of 10 were too high. That misses our mark for the values. In tests, a final mesh 1.6 times as dense moved 9 solution energies by 0.03 eV on average (0.9% of their size, and 0.06 eV at most). Cells of twice the size moved 15 solution energies by 0.05 eV on average (1.4% of their size, and 0.19 eV at most). VASP in our DFT code's place moved 9 solution energies by 0.01 eV on average (0.3% of their size, and 0.03 eV at most).", "host": {"name": "TaC", "structure": "rock salt", "space_group": "Fm-3m (225)", "r²SCAN lattice constants, Å": [4.462, 4.462, 4.462], "r²SCAN bulk modulus, GPa": 336, "supercell": "128 sites, at least 12.62 Å from their images", "formation energy, eV per atom": {"r²SCAN": -0.74, "PBEsol": -0.68, "RPBE": -0.65, "optB86b-vdW": -0.7}, "r²SCAN mean Bader charges, e": {"Ta": 2.01, "C": -2.01}, "r²SCAN chemical potentials, in eV from the pure elements'": {"Ta-rich (where C vacancies cost nothing)": {"Ta": -0.85, "C": -0.63}, "C-rich": {"Ta": -1.48, "C": 0.0}}}, "sites": {"on the Ta site": {"solution energy, eV": {"against pure Ta": {"r²SCAN": 3.92, "PBEsol": 4.3, "RPBE": 3.9, "optB86b-vdW": 4.12}, "Ta-rich (where C vacancies cost nothing)": {"r²SCAN": 3.07, "PBEsol": 3.36, "RPBE": 3.02, "optB86b-vdW": 3.32}, "C-rich": {"r²SCAN": 2.44, "PBEsol": 2.93, "RPBE": 2.6, "optB86b-vdW": 2.73}}, "agreement": "r²SCAN, PBEsol, RPBE and optB86b-vdW put its value against pure Ta from 3.90 to 4.30 eV, a spread of 10% of r²SCAN's value.", "in r²SCAN": {"guest's nearest atoms' distances, Å": {"C": [2.11, 2.12, 2.13, 2.46, 2.47, 2.48]}, "guest's Bader charge, e": 0.67, "guest's Bader volume, Å³": 9.5, "guest's moment, μB": 0.0, "relaxation volume, Å³": -0.3, "those distances in the perfect crystal, Å": {"C": [2.23, 2.23, 2.23, 2.23, 2.23, 2.23]}, "guest's distance from the site, Å": 0.31, "largest move of a host atom, Å": 0.06, "strain energy of the fixed cell, eV": 0.0, "atoms around the guest (x y z from it, Å)": "C 0.17 -2.10 -0.19; C 0.17 0.20 2.11; C -2.12 0.19 -0.19; C 2.44 0.20 -0.18; C 0.17 0.19 -2.46; C 0.17 2.46 -0.18; Ta -2.04 -2.02 -0.18; Ta 0.17 -2.03 2.04; Ta -2.05 0.19 2.04; Ta 2.38 -2.00 -0.19; Ta 2.38 0.19 2.00; Ta 0.17 -2.00 -2.40; Ta 0.17 2.40 2.00; Ta -2.02 0.19 -2.40; Ta -2.02 2.40 -0.19; Ta 2.36 0.19 -2.37; Ta 2.36 2.39 -0.17; Ta 0.17 2.39 -2.37"}}, "on the C site": {"solution energy, eV": {"against pure C": {"r²SCAN": 3.39, "PBEsol": 3.12, "RPBE": 3.25, "optB86b-vdW": 3.17}, "Ta-rich (where C vacancies cost nothing)": {"r²SCAN": 2.76, "PBEsol": 2.69, "RPBE": 2.84, "optB86b-vdW": 2.58}, "C-rich": {"r²SCAN": 3.39, "PBEsol": 3.12, "RPBE": 3.25, "optB86b-vdW": 3.17}}, "agreement": "r²SCAN, PBEsol, RPBE and optB86b-vdW put its value against pure C from 3.12 to 3.39 eV, a spread of 8% of r²SCAN's value.", "in r²SCAN": {"guest's nearest atoms' distances, Å": {"Ta": [2.41, 2.41, 2.41, 2.41, 2.41, 2.41]}, "guest's Bader charge, e": -1.08, "guest's Bader volume, Å³": 13.8, "guest's moment, μB": 0.0, "relaxation volume, Å³": 8.5, "those distances in the perfect crystal, Å": {"Ta": [2.23, 2.23, 2.23, 2.23, 2.23, 2.23]}, "guest's distance from the site, Å": 0.0, "largest move of a host atom, Å": 0.18, "strain energy of the fixed cell, eV": 0.05, "atoms around the guest (x y z from it, Å)": "Ta -2.41 0.00 0.00; Ta 0.00 0.00 2.41; Ta 0.00 2.41 0.00; Ta 0.00 0.00 -2.41; Ta 2.41 0.00 0.00; Ta 0.00 -2.41 0.00; C -2.24 0.00 -2.24; C 2.24 2.24 0.00; C 2.24 0.00 2.24; C -2.24 -2.24 0.00; C 0.00 2.24 2.24; C 0.00 -2.24 -2.24; C -2.24 0.00 2.24; C -2.24 2.24 0.00; C 0.00 2.24 -2.24; C 2.24 0.00 -2.24; C 2.24 -2.24 0.00; C 0.00 -2.24 2.24"}}, "added, as an interstitial": {"solution energy, eV": {"r²SCAN": 6.32, "PBEsol": 6.37, "RPBE": 6.43, "optB86b-vdW": 6.4}, "agreement": "r²SCAN, PBEsol, RPBE and optB86b-vdW put it from 6.32 to 6.43 eV, a spread of 2% of r²SCAN's value.", "in r²SCAN": {"form": "The guest lies off the sites, 1.93 Å from the nearest.", "guest's nearest atoms' distances, Å": {"C": [1.96, 1.96, 1.96, 1.96], "Ta": [2.29, 2.29, 2.29, 2.29]}, "guest's Bader charge, e": 0.15, "guest's Bader volume, Å³": 8.0, "guest's moment, μB": 0.0, "relaxation volume, Å³": 16.0, "atoms around the guest (x y z from it, Å)": "C -1.13 -1.13 -1.13; C -1.13 1.13 1.13; C 1.13 -1.13 1.13; C 1.13 1.13 -1.13; Ta 1.32 1.32 1.32; Ta -1.32 1.32 -1.32; Ta -1.32 -1.32 1.32; Ta 1.32 -1.32 -1.32", "strain energy of the fixed cell, eV": 0.19}}}, "compared": {"Ta-rich (where C vacancies cost nothing)": {"lowest of these sites": {"r²SCAN": "C site", "PBEsol": "C site", "RPBE": "C site", "optB86b-vdW": "C site"}, "each route's highest saddle over the guest on its lowest site, or in a pair with a vacancy where that lies lower, eV": {"as an interstitial": {"r²SCAN": 6.02, "PBEsol": 6.24, "RPBE": 5.95, "optB86b-vdW": 6.25}, "by Ta vacancies": {"r²SCAN": 7.18, "PBEsol": 8.36, "RPBE": 6.81, "optB86b-vdW": 8.15}, "by C vacancies": {"r²SCAN": 2.81, "PBEsol": 2.88, "RPBE": 2.65, "optB86b-vdW": 2.85}}, "such a pair's depth under the lowest site, with its vacancy paid for and with no clusters, eV": {"on C sites": {"r²SCAN": 0.07, "PBEsol": 0.06, "RPBE": 0.08, "optB86b-vdW": 0.07}}, "lowest of these routes": {"r²SCAN": "by C vacancies", "PBEsol": "by C vacancies", "RPBE": "by C vacancies", "optB86b-vdW": "by C vacancies"}}, "C-rich": {"lowest of these sites": {"r²SCAN": "Ta site", "PBEsol": "Ta site", "RPBE": "Ta site", "optB86b-vdW": "Ta site"}, "each route's highest saddle over the guest on its lowest site, eV": {"as an interstitial": {"r²SCAN": 6.27, "PBEsol": 5.94, "RPBE": 6.1, "optB86b-vdW": 6.03}, "by Ta vacancies": {"r²SCAN": 6.17, "PBEsol": 7.2, "RPBE": 6.14, "optB86b-vdW": 6.74}, "by C vacancies": {"r²SCAN": 4.33, "PBEsol": 3.44, "RPBE": 3.64, "optB86b-vdW": 3.83}}, "lowest of these routes": {"r²SCAN": "by C vacancies", "PBEsol": "by C vacancies", "RPBE": "by C vacancies", "optB86b-vdW": "by C vacancies"}}}, "run_times": ["r²SCAN relaxation of the perfect supercell, in our DFT code (128 atoms): 65 s on 16 vCPUs (AMD EPYC).", "r²SCAN single points at the full cutoff, on the fine mesh with a search for lower electronic states, and on the coarse mesh, in our DFT code, 3 runs (128 to 129 atoms): 529 to 1,247 s each on 16 vCPUs (AMD EPYC).", "single points in PBEsol, RPBE, optB86b-vdW, in our DFT code, 4 runs (128 to 129 atoms): 109 to 227 s each on 8 vCPUs (AMD EPYC).", "relaxations of a reference crystal or molecule in each functional, in our DFT code, 8 runs (1 to 8 atoms): 5 to 21 s each on 8 vCPUs (AMD EPYC).", "a search for single sites' forms with the learned potential PET-OMat-S 1.0, which only proposes structures, 2 runs (128 atoms): 82 to 90 s each on 4 vCPUs (AMD EPYC, Intel Xeon).", "r²SCAN relaxations of one site, in our DFT code, 2 runs (128 atoms): 63 to 87 s each on 8 vCPUs (AMD EPYC).", "r²SCAN single points at the full cutoff, on the fine mesh with a search for lower electronic states, and on the coarse mesh, in our DFT code, 2 runs (128 to 129 atoms): 425 to 526 s each on 32 vCPUs (AMD EPYC).", "a search for forms and paths with the learned potential PET-OMat-S 1.0, which only proposes structures (129 atoms): 499 s on 8 vCPUs (AMD EPYC).", "a stretch of the search for the lowest path, which is many r²SCAN relaxations and elastic bands, in our DFT code (129 atoms): 790 s on 16 vCPUs (Intel Xeon).", "single points in HSE06, in our DFT code (129 atoms): 51 s on one H200."]}